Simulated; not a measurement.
{"formula": "V3Te2", "space_group": "I4/mmm", "property": "shifts of the vibrations at Γ with pressure", "method": {"name": "harmonic modes at Γ, from force constants by displacements in r²SCAN+rVV10, in cells with 2% less and more volume, with the shape and atoms relaxed, in the same magnetic order", "program": "The DFT code, with our own scripts for the modes and their slopes", "known_error": "In our only test on a metal, Sb, the slope was nearly twice the measured one, while in 14 insulators without moments, half of 62 measured slopes, all under 10 cm⁻¹ per GPa, were met within 0.4."}, "notes": ["A Grüneisen parameter is −d ln ν/d ln V, and a slope is that times the frequency over the bulk modulus, both at zero pressure and 0 K.", "In our tests, two codes' Grüneisen parameters differed by up to 0.15 for lines above 170 cm⁻¹, and mostly by up to 0.4 for those from 90 to 150, and none under 90 was compared. For a line near 90 cm⁻¹ that pressure softens fast, they were −5.9 and −4.4.", "In our tests on 20 non-magnetic metals in r²SCAN, 1.5 times the k-points along each axis changed the highest line's Grüneisen parameter by 3% or less in 18, and by 10 and 14% in the other two.", "The magnetic order lowers the symmetry, and so splits some lines. Their means are given.", "The k-points can move a metal's low modes far: in our tests a denser mesh raised one by half in one metal, and made a large imaginary one real in another.", "The values leave out spin–orbit coupling.", "The remaining notes are on the crystal's structure and ground state.", "r²SCAN+rVV10 can give a metal moments that are too large, or that the real one lacks, and can choose the wrong order."], "caution": "Some of these results are doubtful; see the notes after them.", "values": {"highest_mode_slope_cm-1_per_GPa": 7.1, "highest_mode_gruneisen_parameter": 0.98, "least_gruneisen_parameter_of_modes_from_50_cm-1": 0.27, "modes": [{"frequency_cm-1": 50, "symmetry": "Eg", "allowed_in": "Raman", "gruneisen_parameter": 0.5, "slope_cm-1_per_GPa": 0.7, "kinetic_energy_and_motion": "Te 81%, V 19%"}, {"frequency_cm-1": 124, "symmetry": "A1g", "allowed_in": "Raman", "gruneisen_parameter": 1.3, "slope_cm-1_per_GPa": 3.9, "kinetic_energy_and_motion": "Te 88%"}, {"frequency_cm-1": 137, "symmetry": "Eu", "allowed_in": "infrared", "gruneisen_parameter": 0.6, "slope_cm-1_per_GPa": 2.0, "kinetic_energy_and_motion": "V 66%, Te 34%"}, {"frequency_cm-1": 187, "symmetry": "Eg", "allowed_in": "Raman", "gruneisen_parameter": 0.27, "slope_cm-1_per_GPa": 1.3, "kinetic_energy_and_motion": "V 81%, Te 19%; stretches V–Te"}, {"frequency_cm-1": 209, "symmetry": "A2u", "allowed_in": "infrared", "gruneisen_parameter": 0.51, "slope_cm-1_per_GPa": 2.6, "kinetic_energy_and_motion": "V 67%, Te 33%; stretches V–Te"}, {"frequency_cm-1": 220, "symmetry": "Eu", "allowed_in": "infrared", "gruneisen_parameter": 0.77, "slope_cm-1_per_GPa": 4.2, "kinetic_energy_and_motion": "V 97%"}, {"frequency_cm-1": 240, "symmetry": "A1g", "allowed_in": "Raman", "gruneisen_parameter": 0.39, "slope_cm-1_per_GPa": 2.3, "kinetic_energy_and_motion": "V 88%; stretches V–Te"}, {"frequency_cm-1": 296, "symmetry": "A2u", "allowed_in": "infrared", "gruneisen_parameter": 0.98, "slope_cm-1_per_GPa": 7.1, "kinetic_energy_and_motion": "V 95%; stretches V–Te"}], "bulk_modulus_GPa": 41, "percent_change_of_axes_for_1_percent_of_volume": {"a": 0.2, "c": 0.59}}, "structure": {"cell": {"a": 3.329, "c": 17.889}, "sites": [["V", "2a", 0, 0, 0], ["V", "4e", 0, 0, 0.4266], ["Te", "4e", 0, 0, 0.1562]], "relaxed_in": "r²SCAN+rVV10", "starting_structure": "a calculated one from the Open Quantum Materials Database"}, "ground_state": {"method": "r²SCAN+rVV10", "program": "dft", "energy_above_hull_meV_per_atom": 247, "magnetic_order": "ferrimagnetic"}, "notes_on_the_results": {"notes": ["If it's really a metal, free electrons largely hide the infrared lines.", "A separate calculation of its harmonic spectrum, by frozen waves, found no imaginary mode at its own wavevectors."]}, "run_times": {"this_property": ["r²SCAN+rVV10 relaxation in a fixed cell, 8 runs (10 atoms, 448 k-points, spin-polarised): from 34 s (2 steps) to 3.9 min (4 steps) on 16 vCPUs (AMD EPYC), summing to 9.4 min.", "r²SCAN+rVV10 finite-difference Γ-point phonons with their ground state, 3 runs (10 atoms, 448 k-points, spin-polarised): 19 to 31 min each on 16 vCPUs (Intel Xeon), summing to 77 min.", "Together these used 23 vCPU-hours."]}}